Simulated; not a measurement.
{"formula": "CaRhF6", "space_group": "R-3", "property": "band gap", "method": {"name": "HSE06, without phonons or spin–orbit coupling", "program": "dft", "known_error": "In our one test on a magnet of a 4d or 5d metal HSE06's gap was about 2 eV wider than the measured one, and in 44 magnetic insulators of 3d metals it missed by 0.7 eV on average."}, "notes": ["The least direct gap is taken within one spin.", "An atomic sphere holds only a third to three quarters of a 4d or 5d ion's spin.", "Coordinates of k are in the reciprocal axes of the conventional cell.", "The remaining notes are on the crystal's structure and ground state.", "r²SCAN can choose the wrong magnetic order, or give one to a crystal that really has none."], "caution": "The crystal's structure or ground state is in some doubt; see the notes after the results.", "values": {"band_gap_eV": 2.23, "gap_type": "indirect", "valence_top_at": "zone-boundary point k = (0.5, 0, 0.5)", "conduction_bottom_at": "Γ", "least_direct_gap_eV": 2.36, "least_direct_gap_at": "zone-boundary point k = (0.5, 0, 0.5)", "sizes_of_the_largest_moments_within_atomic_spheres_μB": {"Rh": 0.63}}, "structure": {"cell": {"a": 5.253, "c": 14.627}, "sites": [["Ca", "3a", 0, 0, 0], ["Rh", "3b", 0, 0, 0.5], ["F", "18f", -0.0042, 0.2928, 0.4231]], "relaxed_in": "r²SCAN", "starting_structure": "a calculated one from the Materials Project"}, "ground_state": {"method": "r²SCAN", "program": "dft", "energy_above_hull_meV_per_atom": 0, "band_gap_eV": 0.37, "magnetic_order": "ferromagnetic", "kind_of_order_is_decided_in_this_method": false}, "notes_on_the_results": {"notes": ["Both edges belong to the minority spin.", "The remaining notes are on the crystal's structure and ground state.", "Learned potentials relaxed some other structures of this formula and put them higher, and DFT didn't calculate them, so one may still be lower.", "The magnetic order is undecided, since the lowest states are too close to rank with confidence.", "The gap depends on the order: in r²SCAN and on the same k-points, another state, with opposed spins and no net moment, has a gap that is 0.12 eV wider.", "The ground state leaves out spin–orbit coupling, which is strong on Rh, and can change or remove the moments, and with them the order and any gap."]}, "run_times": {"this_property": ["HSE06 single point (8 atoms, 4×4×4 k-mesh, spin-polarised): 18 s on 16 vCPUs (AMD EPYC)."]}}